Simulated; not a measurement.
{"formula": "SrPd5As3", "space_group": "Cmcm", "property": "relaxed structure and formation energy", "method": {"name": "r²SCAN", "program": "dft", "known_error": "On compounds other than oxides and halides in our tests, it missed measured formation enthalpies by 0.06 eV per atom and volumes by 1.6% on average. Its competing phases and elements may have used any of our builds. Put on one zero, their energies agreed within 0.13 meV per atom in nine of ten, but about one magnetic run in fifty ended in another state."}, "notes": ["A learned potential took the relaxation's first steps, and DFT finished it. No distortion of lower symmetry was looked for, except any that an order of spins or orbitals brings, so the crystal may be unstable against one.", "The hull is built from a list of measured and predicted phases of these elements, in the same method. Most of those were relaxed by a learned potential and then loosely by DFT, which in a few left the potential's cell as it was.", "In our tests the cohesive energies of 22 transition metals missed by 0.4 eV per atom on average, and a compound carries its elements' errors in proportion.", "The states at the Fermi level are averaged over about 0.1 eV.", "A label such as Pd1 counts that element's sites, in the structure's order.", "The formation energy is relative to fcc Sr (ferromagnetic in r²SCAN, unlike the real metal; the moments lower that metal by about 8 meV per Sr atom), fcc Pd (ferromagnetic in r²SCAN, unlike the real metal; the moments lower that metal by about 10 meV per Pd atom) and black As (not its usual form).", "Our list of phases has no other structure of this formula, so none was compared."], "structure": {"cell": {"a": 3.955, "b": 13.101, "c": 12.866}, "sites": [["Sr", "4c", 0, 0.1527, 0.25], ["Pd", "4a", 0, 0, 0], ["Pd", "8f", 0, 0.2035, 0.5723], ["Pd", "8f", 0, 0.4453, 0.1453], ["As", "4c", 0, 0.8773, 0.25], ["As", "8f", 0, 0.3837, 0.5433]], "relaxed_in": "r²SCAN", "before_relaxation": {"source": "a calculated one from the Alexandria database", "space_group": "Cmcm", "cell": {"a": 4.002, "b": 13.205, "c": 12.964}, "sites": [["Sr", "4c", 0, 0.1532, 0.25], ["Pd", "4a", 0, 0, 0], ["Pd", "8f", 0, 0.2031, 0.5727], ["Pd", "8f", 0, 0.4465, 0.1454], ["As", "4c", 0, 0.8796, 0.25], ["As", "8f", 0, 0.3835, 0.5425]]}}, "values": {"formation_energy_eV_per_atom": -0.636, "energy_above_hull_meV_per_atom": 14, "cohesive_energy_eV_per_atom": 4.07, "band_gap_eV": 0.0, "states_at_fermi_level_per_eV_per_atom": 0.38, "unenhanced_sommerfeld_coefficient_mJ_per_K2_per_mol_of_atoms": 0.88, "density_g_per_cm3": 8.41, "volume_Å3_per_atom": 18.52, "magnetic_order": "none", "dimensions_of_bonding": 3, "is_polar": false, "nearest_neighbours_Å": {"Pd–As": 2.39, "Sr–As": 3.35}, "neighbours": {"Sr": "7 As (4 at 3.35, 2 at 3.54 and 1 at 3.61 Å) and 8 Pd (4 at 3.56 and 4 at 3.62 Å)", "Pd1": "4 As at 2.56 Å and 6 Pd (4 at 2.81 and 2 at 2.82 Å)", "Pd2": "4 As (1 at 2.39, 1 at 2.52 and 2 at 2.73 Å) and 5 Pd (1 at 2.82, 2 at 2.93 and 2 at 2.98 Å) [PdAs₄ tetrahedron, uneven bonds, angles 93 to 124°]", "Pd3": "4 As (2 at 2.55, 1 at 2.56 and 1 at 2.60 Å) and 5 Pd (1 at 2.69, 2 at 2.81 and 2 at 2.93 Å)", "As1": "6 Pd (2 at 2.52 and 4 at 2.55 Å) and 3 Sr (2 at 3.54 and 1 at 3.61 Å)", "As2": "7 Pd at 2.39 to 2.73 Å and 2 Sr at 3.35 Å"}, "shortest_distances_of_other_pairs_Å": {"Sr–Sr": 3.95}, "lowest_mixture_of_other_formulas": [{"formula": "Sr2Pd12As7", "space_group": "P-3", "share_of_atoms": 0.778, "formation_energy_eV_per_atom": -0.612, "structure_is_from": "Alexandria"}, {"formula": "SrPd3As2", "space_group": "C2/m", "share_of_atoms": 0.222, "formation_energy_eV_per_atom": -0.784, "structure_is_from": "Alexandria"}], "energy_above_that_mixture_meV_per_atom": 14}, "notes_on_the_results": {"notes": ["Through its 7 As, Sr shares faces with 2 Sr, edges with 14 Pd, and corners with 4 Sr and 18 Pd. Through its 4 As, Pd1 shares edges with 2 Sr and 8 Pd, and corners with 4 Sr and 8 Pd (Pd–As–Pd 128 to 134°). Through its 4 As, Pd2 shares edges with 3 Sr and 5 Pd, and corners with 3 Sr and 13 Pd (Pd–As–Pd 93 to 141°). Through its 4 As, Pd3 shares edges with 3 Sr and 6 Pd, and corners with 4 Sr and 10 Pd (Pd–As–Pd 102 to 141°).", "The relaxed crystal is itself among the listed phases, one built by analogy with a form of SrNi₅As₃.", "No lower state came from starting with parallel spins."]}, "run_times": {"relaxation_and_ground_state": ["The learned potential PET-MAD, first guess at the structure, which DFT may not use (18 atoms): 18 s on 4 vCPUs (AMD EPYC).", "r²SCAN single point, 2 runs (18 atoms): 36 s (40 k-points, spin-polarised) and 43 s (96 k-points, light settings) on 4 vCPUs (Intel Xeon).", "r²SCAN single point, 3 runs (18 atoms): from 9 s (96 k-points, spin-polarised, light settings) to 20 s (324 k-points) on 16 vCPUs, summing to 45 s.", "r²SCAN relaxation (18 atoms, 180 k-points, 5 steps): 18 s on 16 vCPUs (AMD EPYC).", "r²SCAN single point with band energies (18 atoms, 180 k-points, bands at 124 k-points): 37 s on 16 vCPUs (Intel Xeon).", "Together these used 33 vCPU-minutes."]}}